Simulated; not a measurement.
{"series": "Ions by the loss of MeCp from Y(MeCp)ₙ, in the gas", "what_changes": "the number of MeCp ligands, n", "about": "These values are gathered from the members' own records, and the series may have further members that aren't given here. A pair of members is compared in the methods that have both. The methods disagree on it if two put it in opposite orders, each by more than any stated margin, and it's otherwise too close to tell if one is within that margin. Signs are counted likewise. A percentage is null where the mean size is within the margin. Agreement between methods doesn't show that they're right.", "quantities": [{"quantity": "the threshold at 0 K of dissociative attachment, with the electron on what is lost, in eV", "methods_and_checks": ["A threshold is the least energy that an electron has to bring for the parts at rest, with no barrier or resonance calculated, and a negative one means that the step gives out energy. Single points in PySCF, in a triple-zeta basis with diffuse functions (quadruple zeta for CCSD(T)), on ωB97X-D3(BJ) structures, with a shared spin–orbit shift and, unless the value is vertical, zero-point energy. A member may never have been made. Each ion has the lowest form that any start reached. Other isomers weren't searched for, and may lie lower. Thresholds of attachment aren't checked against measurements."], "members": [{"member": "e⁻ + Y(MeCp) → Y + MeCp⁻", "note": "The methods disagree on the spin of Y(MeCp): the triplet is lower in r²SCAN-D4, by up to 0.20 eV. The relaxed Y(MeCp) is taken as the singlet in every method. One determinant may give only part of the spin–orbit lowering of the free Y, so thresholds that produce it may be too high.", "ωB97M-V": 2.37, "PBE0-D3(BJ)": 2.34, "r²SCAN-D4": 2.1, "B2GP-PLYP-D3(BJ)": 2.5, "CCSD(T)": 2.55}, {"member": "e⁻ + Y(MeCp)2 → Y(MeCp) + MeCp⁻", "note": "The methods disagree on the spin of Y(MeCp): the triplet is lower in r²SCAN-D4, by up to 0.20 eV. The relaxed Y(MeCp) is taken as the singlet in every method.", "ωB97M-V": 2.43, "PBE0-D3(BJ)": 2.63, "r²SCAN-D4": 2.83, "B2GP-PLYP-D3(BJ)": 2.54}, {"member": "e⁻ + Y(MeCp)3 → Y(MeCp)2 + MeCp⁻", "ωB97M-V": 2.5, "PBE0-D3(BJ)": 2.33, "r²SCAN-D4": 2.27, "B2GP-PLYP-D3(BJ)": 2.54}], "agreement": {"margin": 0.05, "all methods": {"on_each_member's_sign": {"agree": 3, "disagree": 0}, "on_each_pair's_order": {"agree": 0, "disagree": 1, "too_close_to_tell": 2}}, "PBE0-D3(BJ) against ωB97M-V": {"on_each_member's_sign": {"agree": 3, "disagree": 0}, "on_each_pair's_order": {"agree": 1, "disagree": 1, "too_close_to_tell": 1}, "mean_difference": 0.0, "mean_absolute_difference_as_percent_of_the_mean_size": 5.5, "mean_absolute_difference_in_changes_between_members_as_percent_of_their_mean_size": 284.6}, "r²SCAN-D4 against ωB97M-V": {"on_each_member's_sign": {"agree": 3, "disagree": 0}, "on_each_pair's_order": {"agree": 2, "disagree": 1}, "mean_difference": -0.0333, "mean_absolute_difference_as_percent_of_the_mean_size": 12.3, "mean_absolute_difference_in_changes_between_members_as_percent_of_their_mean_size": 515.4}, "B2GP-PLYP-D3(BJ) against ωB97M-V": {"on_each_member's_sign": {"agree": 3, "disagree": 0}, "on_each_pair's_order": {"agree": 0, "disagree": 0, "too_close_to_tell": 3}, "mean_difference": 0.0933, "mean_absolute_difference_as_percent_of_the_mean_size": 3.8, "mean_absolute_difference_in_changes_between_members_as_percent_of_their_mean_size": 69.2}}}, {"quantity": "the threshold at 0 K of dissociative ionisation, in eV", "methods_and_checks": ["A threshold is the least energy that an electron has to bring for the parts at rest, with no barrier or resonance calculated, and a negative one means that the step gives out energy. Single points in PySCF, in a triple-zeta basis with diffuse functions (quadruple zeta for CCSD(T)), on ωB97X-D3(BJ) structures, with a shared spin–orbit shift and, unless the value is vertical, zero-point energy. A member may never have been made. Each ion has the lowest form that any start reached. Other isomers weren't searched for, and may lie lower. The check that follows covers only the members that are marked as within it. On 16 measured thresholds of dissociative ionisation (of halomethanes, three hydrides and three carbonyls), ωB97M-V is off by a mean of 0.25 eV (2.1%), which passes the limit of 3% that was set beforehand, as do its trends."], "members": [{"member": "e⁻ + Y(MeCp) → Y⁺ + MeCp + 2 e⁻", "note": "The methods disagree on the spin of Y(MeCp): the triplet is lower in r²SCAN-D4, by up to 0.20 eV. The relaxed Y(MeCp) is taken as the singlet in every method. The methods disagree on the spin of Y⁺: the triplet is lower in PBE0-D3(BJ) and r²SCAN-D4, by up to 0.10 eV. The relaxed Y⁺ is taken as the singlet in every method. Its own record has more doubts.", "ωB97M-V": 10.14, "PBE0-D3(BJ)": 10.14, "r²SCAN-D4": 9.77, "B2GP-PLYP-D3(BJ)": 10.28, "CCSD(T)": 10.32}, {"member": "e⁻ + Y(MeCp)2 → Y(MeCp)⁺ + MeCp + 2 e⁻", "ωB97M-V": 9.51, "PBE0-D3(BJ)": 9.4, "r²SCAN-D4": 9.34, "B2GP-PLYP-D3(BJ)": 9.6}, {"member": "e⁻ + Y(MeCp)3 → Y(MeCp)2⁺ + MeCp + 2 e⁻", "ωB97M-V": 8.65, "PBE0-D3(BJ)": 8.45, "r²SCAN-D4": 8.43, "B2GP-PLYP-D3(BJ)": 8.78}], "agreement": {"margin": 0.05, "all methods": {"on_each_member's_sign": {"agree": 3, "disagree": 0}, "on_each_pair's_order": {"agree": 3, "disagree": 0}}, "PBE0-D3(BJ) against ωB97M-V": {"on_each_member's_sign": {"agree": 3, "disagree": 0}, "on_each_pair's_order": {"agree": 3, "disagree": 0}, "mean_difference": -0.103, "mean_absolute_difference_as_percent_of_the_mean_size": 1.1, "mean_absolute_difference_in_changes_between_members_as_percent_of_their_mean_size": 13.4}, "r²SCAN-D4 against ωB97M-V": {"on_each_member's_sign": {"agree": 3, "disagree": 0}, "on_each_pair's_order": {"agree": 3, "disagree": 0}, "mean_difference": -0.253, "mean_absolute_difference_as_percent_of_the_mean_size": 2.7, "mean_absolute_difference_in_changes_between_members_as_percent_of_their_mean_size": 13.4}, "B2GP-PLYP-D3(BJ) against ωB97M-V": {"on_each_member's_sign": {"agree": 3, "disagree": 0}, "on_each_pair's_order": {"agree": 3, "disagree": 0}, "mean_difference": 0.12, "mean_absolute_difference_as_percent_of_the_mean_size": 1.3, "mean_absolute_difference_in_changes_between_members_as_percent_of_their_mean_size": 3.4}}}, {"quantity": "the threshold at 0 K of dissociative attachment, with the electron on what remains, in eV", "methods_and_checks": ["A threshold is the least energy that an electron has to bring for the parts at rest, with no barrier or resonance calculated, and a negative one means that the step gives out energy. Single points in PySCF, in a triple-zeta basis with diffuse functions (quadruple zeta for CCSD(T)), on ωB97X-D3(BJ) structures, with a shared spin–orbit shift and, unless the value is vertical, zero-point energy. A member may never have been made. Each ion has the lowest form that any start reached. Other isomers weren't searched for, and may lie lower. Thresholds of attachment aren't checked against measurements."], "members": [{"member": "e⁻ + Y(MeCp)2 → Y(MeCp)⁻ + MeCp", "note": "In the reference determinant of B2GP-PLYP-D3(BJ), Y(MeCp)⁻ is a mixture of spins (⟨S²⟩ is 0.90, against 0.75 for a pure doublet), which makes B2GP-PLYP-D3(BJ) less sure.", "ωB97M-V": 3.73, "PBE0-D3(BJ)": 3.59, "r²SCAN-D4": 3.44, "B2GP-PLYP-D3(BJ)": 3.91}, {"member": "e⁻ + Y(MeCp)3 → Y(MeCp)2⁻ + MeCp", "note": "In ωB97M-V, Y(MeCp)2⁻ is a mixture of spins (⟨S²⟩ is 0.19, against 0.00 for a pure singlet), and no energy is corrected for that.", "ωB97M-V": 3.82, "PBE0-D3(BJ)": 3.52, "r²SCAN-D4": 3.34, "B2GP-PLYP-D3(BJ)": 3.91}], "agreement": {"margin": 0.05, "all methods": {"on_each_member's_sign": {"agree": 2, "disagree": 0}, "on_each_pair's_order": {"agree": 0, "disagree": 1}}, "PBE0-D3(BJ) against ωB97M-V": {"on_each_member's_sign": {"agree": 2, "disagree": 0}, "on_each_pair's_order": {"agree": 0, "disagree": 1}, "mean_difference": -0.22, "mean_absolute_difference_as_percent_of_the_mean_size": 5.8, "mean_absolute_difference_in_changes_between_members_as_percent_of_their_mean_size": 177.8}, "r²SCAN-D4 against ωB97M-V": {"on_each_member's_sign": {"agree": 2, "disagree": 0}, "on_each_pair's_order": {"agree": 0, "disagree": 1}, "mean_difference": -0.385, "mean_absolute_difference_as_percent_of_the_mean_size": 10.2, "mean_absolute_difference_in_changes_between_members_as_percent_of_their_mean_size": 211.1}, "B2GP-PLYP-D3(BJ) against ωB97M-V": {"on_each_member's_sign": {"agree": 2, "disagree": 0}, "on_each_pair's_order": {"agree": 0, "disagree": 0, "too_close_to_tell": 1}, "mean_difference": 0.135, "mean_absolute_difference_as_percent_of_the_mean_size": 3.6, "mean_absolute_difference_in_changes_between_members_as_percent_of_their_mean_size": 100.0}}}]}